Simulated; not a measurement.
{"material": "amorphous C₅₆H₃₃B₁₁ at 2.242 g/cm³", "family": "covalent amorphous films", "design": {"base": "C", "second": "H", "second_percent": 33, "third": "B", "third_percent": 11, "fourth": null, "fourth_percent": 0, "packing": 87}, "nominal_atomic_percent": {"B": 11.0, "C": 56.0, "H": 33.0}, "method": "One cell of this glass, which learned potentials quenched from the melt and DFT then relaxed. One cell's values scatter about the glass's. Springs hindered gas molecules from forming while it was hot, and where there is Si they also hinder any O from bonding to C or H. The density is an input. So fast a quench leaves far more dangling bonds than a real film has, and the composition may really crystallise or unmix. VASP then calculated the cells in r²SCAN+rVV10 at one k-point, without spin. A cell counts as relaxed if no force is over 0.15 eV/Å. A learned potential proposes how the ions follow a strain or a field, and directions in which it slides are pinned. That can leave one cell's modulus a fifth too high. The moduli are Voigt's averages, an upper bound. Neighbours are counted within 0.4 Å of the sum of their covalent radii but not across four-membered rings, and their means are over the atoms other than hydrogen. The mean bond length averages each kind of bond's median, and leaves out bonds to hydrogen. The formation energy is from the elements' crystals and molecules, whose runs had their own cutoff and k-meshes, with no correction. The electrons' responses are plain r²SCAN's. The spectrum is of independent electrons on a finer mesh, with the empty bands raised by HSE06's shift. The index is at 633 nm, from ε∞ in a finite field, with that spectrum's dispersion. A defect's absorption can pull a cell's index below √ε∞.", "check_against_measurements": {"summary": "Against measurements on deposited films, at their measured densities, this method's mean error, and its root-mean-square error in a change, were: Young's modulus 15% high and 31% (9 cases, and 4 with no value); index 31% high and 76% (10 cases, and 7 with no value); dielectric constant κ 4% low and 23% (13 cases, and 1 with no value). Over amorphous materials of all sorts, they were 1% high and 2% for 50 bond lengths, and 1% high and 13% for 53 coordination numbers. The index did no better than predicting no change. No formation energy or thermal conductivity was compared.", "properties": {"Young's modulus": {"bar": "missed, with an error in a change of 31%, against a bar of 22% and 143% for predicting no change", "least_change_taken_as_resolved": "37%"}, "dielectric constant κ": {"bar": "missed, with an error in a change of 23%, against a bar of 15% and 40% for predicting no change", "least_change_taken_as_resolved": "27%"}, "mean bond length": {"bar": "missed, with an error in a change of 2.7% among films, against a bar of 2% and 22% for predicting no change", "least_change_taken_as_resolved": "4%"}, "mean coordination number": {"bar": "missed, with an error in a change of 13% (15% among films), against a bar of 10% and 69% for predicting no change", "least_change_taken_as_resolved": "17%"}}, "failed": {"refractive index": "an error in a change of 76%, against a bar of 3.5% and 18% for predicting no change"}}, "atoms_in_the_cell": {"B": 14, "C": 72, "H": 42}, "density_g_per_cm3": 2.242, "youngs_modulus_gpa": 300.632, "mean_coordination": 3.663, "mean_bond_length_angstrom": 1.53, "formation_energy_ev_per_atom": 0.236, "pressure_gpa": 11.835, "bulk_modulus_gpa": 189.744, "shear_modulus_gpa": 121.621, "hse06_gap_between_levels_at_gamma_ev": 0.578, "failures": ["It gave no response to a field. Its ε∞ was very uneven or far too large, as a level in the gap can make it, and is left out."], "structure_from_the_learned_potential": {"cubic_cell_side_angstrom": 9.221, "positions_angstrom": {"B": [[4.679, 6.674, 0.026], [4.062, 5.031, 8.963], [7.926, 1.401, 7.995], [6.624, 8.721, 9.106], [6.333, 7.046, 8.785], [5.503, 0.261, 0.879], [7.949, 5.678, 5.837], [0.96, 2.937, 8.946], [3.697, 5.86, 1.241], [4.437, 8.441, 7.709], [7.025, 5.584, 2.171], [5.833, 7.69, 1.081], [2.341, 6.683, 3.236], [2.952, 4.214, 0.794]], "C": [[1.872, 5.438, 4.21], [1.262, 3.72, 2.431], [0.994, 9.072, 2.639], [0.973, 6.807, 8.813], [8.692, 8.924, 2.617], [3.299, 6.743, 5.827], [8.934, 8.331, 5.575], [0.65, 4.978, 7.074], [6.885, 1.412, 5.622], [7.758, 5.253, 0.864], [2.43, 2.371, 7.342], [5.561, 1.584, 7.913], [4.223, 0.771, 5.014], [0.225, 6.05, 6.175], [2.258, 7.854, 6.08], [1.062, 5.416, 8.354], [7.169, 5.704, 8.75], [4.045, 4.53, 5.059], [4.514, 7.288, 4.936], [3.902, 7.095, 3.446], [2.239, 8.599, 4.791], [1.07, 2.313, 2.04], [2.474, 2.952, 4.263], [0.356, 7.846, 7.938], [5.964, 2.508, 5.214], [6.505, 4.483, 8.255], [2.912, 9.022, 1.122], [2.014, 6.201, 1.721], [7.402, 8.143, 5.786], [0.924, 2.468, 7.484], [2.217, 1.61, 3.937], [8.346, 1.783, 5.315], [1.485, 4.775, 1.467], [5.237, 4.085, 8.469], [5.267, 0.278, 8.547], [7.64, 4.217, 5.566], [1.33, 4.385, 0.101], [6.936, 6.74, 5.539], [3.72, 3.191, 4.847], [5.36, 4.921, 5.132], [0.634, 7.505, 6.505], [1.386, 7.186, 0.843], [8.493, 7.558, 3.149], [4.653, 2.134, 5.017], [5.121, 7.071, 7.845], [4.948, 2.681, 8.43], [1.445, 8.101, 3.743], [0.489, 6.014, 4.674], [2.916, 8.554, 7.272], [0.877, 1.858, 0.734], [7.333, 2.489, 2.358], [6.537, 9.176, 5.069], [0.206, 7.493, 4.284], [5.21, 1.376, 1.974], [5.676, 6.339, 5.196], [2.938, 0.567, 4.605], [6.336, 3.871, 5.223], [0.864, 0.471, 0.334], [0.552, 0.085, 8.288], [4.596, 6.34, 2.411], [0.371, 3.586, 6.718], [5.988, 6.719, 2.322], [6.736, 1.493, 7.097], [1.462, 8.676, 1.233], [5.062, 8.808, 5.323], [0.155, 1.103, 7.336], [1.354, 1.28, 2.944], [2.877, 5.414, 5.321], [0.042, 0.684, 5.869], [8.585, 3.225, 5.825], [1.756, 4.031, 3.69], [5.899, 2.727, 2.052]], "H": [[8.277, 0.409, 3.308], [7.193, 3.719, 7.912], [4.144, 1.582, 1.992], [3.061, 0.768, 0.663], [3.36, 9.056, 2.098], [8.672, 5.833, 1.008], [8.972, 5.421, 4.128], [3.4, 8.293, 0.501], [8.114, 4.228, 0.818], [8.017, 5.851, 8.086], [7.929, 2.057, 8.976], [5.15, 8.731, 6.43], [5.412, 3.311, 2.835], [5.781, 3.291, 1.139], [8.492, 7.701, 8.046], [7.339, 5.035, 3.165], [8.254, 9.107, 1.646], [2.51, 0.305, 7.418], [8.775, 6.803, 2.419], [3.261, 3.174, 1.256], [4.845, 8.441, 1.353], [2.857, 1.816, 8.161], [3.333, 5.3, 8.061], [6.71, 9.184, 3.995], [7.193, 8.321, 6.854], [5.13, 6.279, 7.136], [7.345, 1.736, 3.119], [8.502, 1.864, 4.249], [2.709, 1.854, 6.439], [7.842, 2.07, 1.502], [2.405, 4.922, 6.183], [7.682, 0.095, 8.987], [7.523, 7.364, 3.529], [7.892, 3.339, 2.718], [2.888, 3.351, 7.333], [6.153, 7.279, 3.22], [1.011, 0.879, 5.448], [5.389, 0.885, 2.93], [2.55, 7.952, 8.101], [3.637, 6.506, 6.813], [4.168, 2.42, 9.121], [3.99, 8.122, 3.088]]}}, "structure_relaxed_by_dft": {"cubic_cell_side_angstrom": 9.221, "positions_angstrom": {"B": [[4.759, 6.687, 0.05], [3.996, 5.124, 8.844], [7.958, 1.52, 7.921], [6.728, 8.69, 9.162], [6.385, 7.037, 8.842], [5.567, 0.259, 0.856], [7.943, 5.657, 5.836], [0.955, 2.935, 8.965], [3.739, 5.86, 1.206], [4.453, 8.463, 7.743], [7.027, 5.555, 2.205], [5.884, 7.697, 1.11], [2.346, 6.616, 3.243], [2.929, 4.301, 0.762]], "C": [[1.872, 5.427, 4.235], [1.258, 3.706, 2.466], [0.972, 9.059, 2.659], [0.942, 6.806, 8.825], [8.678, 8.926, 2.66], [3.325, 6.745, 5.808], [8.939, 8.315, 5.575], [0.651, 4.973, 7.096], [6.877, 1.361, 5.586], [7.734, 5.178, 0.902], [2.456, 2.38, 7.318], [5.523, 1.653, 7.891], [4.227, 0.751, 4.973], [0.211, 6.034, 6.189], [2.26, 7.84, 6.106], [1.032, 5.411, 8.358], [7.189, 5.683, 8.792], [4.056, 4.525, 5.039], [4.517, 7.279, 4.889], [3.883, 7.064, 3.416], [2.226, 8.572, 4.807], [1.077, 2.301, 2.061], [2.46, 2.937, 4.293], [0.344, 7.846, 7.939], [5.973, 2.481, 5.171], [6.476, 4.509, 8.236], [2.906, 8.987, 1.185], [1.974, 6.187, 1.739], [7.403, 8.124, 5.754], [0.966, 2.456, 7.49], [2.197, 1.59, 3.96], [8.346, 1.75, 5.313], [1.434, 4.774, 1.494], [5.185, 4.161, 8.378], [5.308, 0.314, 8.484], [7.637, 4.193, 5.56], [1.316, 4.378, 0.125], [6.937, 6.725, 5.514], [3.724, 3.177, 4.826], [5.366, 4.908, 5.092], [0.627, 7.489, 6.511], [1.349, 7.187, 0.85], [8.5, 7.537, 3.143], [4.662, 2.123, 4.965], [5.193, 7.11, 7.852], [4.921, 2.735, 8.388], [1.426, 8.104, 3.77], [0.48, 5.989, 4.683], [2.931, 8.563, 7.297], [0.88, 1.856, 0.757], [7.311, 2.449, 2.387], [6.543, 9.156, 5.013], [0.198, 7.465, 4.286], [5.168, 1.432, 1.871], [5.68, 6.326, 5.155], [2.945, 0.546, 4.603], [6.349, 3.849, 5.196], [0.851, 0.464, 0.354], [0.547, 0.079, 8.305], [4.608, 6.314, 2.388], [0.353, 3.559, 6.743], [6.003, 6.719, 2.36], [6.713, 1.44, 7.09], [1.439, 8.664, 1.262], [5.07, 8.783, 5.269], [0.156, 1.113, 7.342], [1.345, 1.261, 2.962], [2.888, 5.4, 5.339], [0.047, 0.66, 5.864], [8.572, 3.183, 5.865], [1.737, 4.012, 3.725], [5.909, 2.753, 1.992]], "H": [[8.283, 0.383, 3.393], [7.157, 3.717, 7.939], [4.12, 1.682, 1.717], [3.126, 0.503, 0.424], [3.26, 0.146, 2.13], [8.688, 5.687, 1.072], [8.978, 5.381, 4.126], [3.41, 8.079, 0.915], [8.027, 4.129, 0.839], [8.042, 5.859, 8.14], [7.926, 2.016, 8.997], [5.135, 8.727, 6.37], [5.4, 3.36, 2.754], [5.874, 3.326, 1.075], [8.473, 7.721, 8.025], [7.344, 5.02, 3.212], [8.226, 9.155, 1.703], [2.549, 0.337, 7.39], [8.808, 6.824, 2.382], [3.334, 3.338, 1.313], [4.886, 8.462, 1.349], [2.881, 1.843, 8.154], [3.229, 5.433, 7.986], [6.71, 9.149, 3.935], [7.195, 8.333, 6.817], [5.215, 6.346, 7.104], [7.238, 1.709, 3.164], [8.511, 1.872, 4.247], [2.756, 1.87, 6.417], [7.841, 1.994, 1.557], [2.438, 4.914, 6.214], [7.805, 9.156, 9.162], [7.532, 7.291, 3.505], [7.888, 3.287, 2.763], [2.893, 3.377, 7.317], [6.123, 7.269, 3.275], [1.029, 0.844, 5.46], [5.189, 0.968, 2.863], [2.549, 8.009, 8.161], [3.702, 6.528, 6.784], [4.183, 2.486, 9.132], [3.957, 8.077, 2.996]]}}, "run_times": ["melt and quenches on learned NEPs in LAMMPS, and an anneal on PET-MAD-S 1.6, 6 runs (127 to 128 atoms): 8,748 to 10,839 s each on 4 vCPUs (AMD EPYC).", "r²SCAN+rVV10 relaxation in VASP, 6 runs (127 to 128 atoms): 325 to 955 s each on 16 vCPUs (AMD EPYC, Intel Xeon).", "r²SCAN response to a field in VASP, 2 runs (127 to 128 atoms): 880 to 1,232 s each on 16 vCPUs (AMD EPYC).", "r²SCAN+rVV10 force constants in VASP, 2 runs (127 to 128 atoms): 627 to 876 s each on 16 vCPUs (AMD EPYC).", "r²SCAN+rVV10 elastic constants in VASP, 6 runs (127 to 128 atoms): 500 to 1,356 s each on 16 vCPUs (AMD EPYC, Intel Xeon).", "HSE06 levels in VASP, 4 runs (127 to 128 atoms): 65 to 90 s each on 16 vCPUs (AMD EPYC, Intel Xeon).", "r²SCAN optical spectrum in VASP, 4 runs (127 to 128 atoms): 205 to 312 s each on 16 vCPUs (AMD EPYC, Intel Xeon).", "r²SCAN response to a field in VASP, with no result, 2 runs: 51 to 56 s each on 16 vCPUs (AMD EPYC)."]}